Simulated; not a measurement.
{"material": "amorphous Hf₅₄Al₂₃Si₂₃ oxynitride with 50% N", "nominal_atomic_percent": {"Al": 9.17, "Hf": 21.53, "N": 30.06, "O": 30.06, "Si": 9.17}, "how_its_cells_were_made": "The learned potential PET-MAD-S 1.6 cooled 6 melts of about 98 atoms (starting temperature 4200 to 4500 K) at 92 to 98 K/ps, with its pressure corrected to DFT's, to 45% of their starting temperature, and then to 300 K in a few ps. VASP, in r²SCAN+rVV10 without spin, then relaxed each glass's atoms and volume at 0 K. Springs kept the hot anions from pairing. So fast a quench leaves more disorder than a real glass has, and the composition may really crystallise or unmix.", "cell": "Number 6 of 6. One cell's values scatter about the glass's.", "atoms_in_the_cell": {"Al": 9, "Hf": 21, "N": 29, "O": 30, "Si": 9}, "structure": {"method": "A learned potential's quench, last relaxed in r²SCAN+rVV10 by our DFT code.", "cubic_cell_side_angstrom": 10.605, "positions_angstrom": {"Al": [[6.19, 7.42, 3.66], [9.75, 0.71, 5.49], [5.83, 5.06, 5.68], [1.24, 9.08, 5.41], [8.89, 8.46, 2.53], [7.8, 6.16, 0.32], [5.19, 2.05, 1.42], [7.44, 1.28, 0.28], [0.57, 8.18, 9.24]], "Hf": [[5.26, 9.25, 1.03], [6.57, 1.81, 6.66], [1.59, 3.91, 9.08], [8.67, 8.31, 5.76], [0.19, 6.3, 1.56], [0.69, 1.02, 8.1], [9.85, 0.98, 2.59], [4.14, 6.29, 8.39], [3.03, 3.79, 6.16], [1.71, 8.96, 2.3], [2.23, 0.91, 0.38], [4.31, 9.81, 4.93], [10.19, 3.36, 0.63], [7.3, 4.15, 2.59], [0.08, 4.0, 3.92], [7.04, 0.03, 3.41], [8.57, 5.0, 8.33], [2.22, 1.31, 3.59], [3.07, 6.3, 4.13], [0.73, 6.06, 6.78], [2.5, 4.02, 1.95]], "N": [[9.35, 0.95, 7.26], [7.95, 9.0, 7.69], [3.36, 1.95, 1.74], [0.52, 2.05, 9.9], [2.52, 8.13, 8.73], [1.17, 4.72, 0.36], [2.79, 0.32, 8.97], [2.33, 9.83, 4.16], [5.54, 3.26, 5.66], [3.24, 3.64, 4.05], [1.05, 0.25, 1.92], [3.94, 1.25, 4.7], [6.48, 5.19, 1.1], [8.58, 10.17, 2.03], [9.52, 6.4, 5.57], [2.42, 5.24, 7.79], [1.33, 5.43, 3.07], [7.64, 8.54, 3.99], [3.22, 9.45, 0.68], [2.2, 2.39, 7.45], [10.09, 9.53, 5.26], [1.17, 7.72, 0.35], [6.16, 2.59, 10.59], [5.77, 7.54, 1.89], [4.07, 6.73, 10.46], [5.12, 1.94, 8.08], [6.85, 5.64, 4.14], [5.96, 2.61, 3.01], [0.66, 2.81, 2.35]], "O": [[6.21, 0.47, 1.32], [1.21, 4.44, 5.59], [3.21, 2.77, 9.81], [10.36, 9.78, 8.99], [7.61, 6.73, 9.25], [6.36, 0.25, 5.45], [8.57, 1.18, 4.24], [5.65, 7.41, 7.72], [6.18, 8.91, 9.87], [4.14, 9.59, 6.93], [1.78, 7.34, 5.54], [8.89, 4.81, 10.3], [1.56, 9.92, 6.97], [7.35, 5.34, 6.61], [2.97, 7.54, 2.7], [0.0, 7.99, 2.85], [7.38, 3.27, 8.22], [10.39, 4.35, 7.96], [8.84, 7.18, 1.27], [4.2, 5.57, 5.99], [4.72, 7.67, 4.62], [4.09, 5.29, 2.22], [10.35, 7.0, 8.26], [9.39, 4.72, 2.3], [8.6, 2.21, 1.38], [8.75, 3.9, 4.71], [0.44, 1.67, 4.67], [5.21, 4.64, 8.76], [5.22, 9.82, 3.12], [8.08, 0.46, 9.55]], "Si": [[2.9, 9.58, 7.91], [6.81, 8.11, 8.62], [4.75, 2.67, 4.23], [5.9, 3.19, 9.08], [3.49, 1.8, 8.48], [8.84, 10.29, 8.37], [2.83, 7.95, 10.45], [8.25, 5.39, 5.18], [5.06, 6.17, 1.21]]}}, "density": {"method": "The volume that VASP's r²SCAN+rVV10 gave after the learned potential's quench.", "known_error": "It was 4% from the measured density (root mean square) in 45 oxide glasses and dense films.", "g_per_cm3": 7.14}, "thermal_conductivity": {"method": "Calculated by the harmonic theory of Allen and Feldman, in r²SCAN+rVV10 without spin, by our plane-wave PAW DFT code. That relaxed the cell's atoms again at its volume, to 0.003 eV/Å, and found its force constants by perturbation theory, at 500 eV and Γ. They were interpolated to 4×4×4 wavevectors, with the long-ranged forces of the Born charges. A mode's diffusivity sums its couplings to the others by the heat flux, and we gave that sum's delta function a Gaussian's standard deviation of 1.4 meV, which is four spacings of the lower half of the modes. The modes have Bose–Einstein statistics, and the structure is frozen at every temperature. Anharmonicity, the long free paths of sound waves, any electrons' heat and a film's interfaces are left out.", "known_error": "It usually reads low, and it failed its check on films. For about 55 bulk oxide glasses at room temperature, it gave a median 0.8 of the measured value, and 0.65 to 1.1 for eight in ten. About a quarter of those were measured as diffusivities, which we multiplied by our own heat capacities. For 19 oxide and nitride films the median was 0.8 too, but that range was 0.5 to 1.6, and it predicted the changes between one laboratory's films no better than assuming none. In–Zn and In–Ga–Zn oxides read 0.45 to 0.75, and no oxide of Hf or Zr could be checked. Other temperatures are nearly unchecked, and the cold values can be much lower still, as Si₃N₄'s was at 100 K.", "at_300_k_w_per_m_k": 0.743, "along_x_y_and_z_at_300_k_w_per_m_k": [0.726, 0.744, 0.759], "by_temperature_w_per_m_k": {"100 K": 0.342, "150 K": 0.482, "200 K": 0.593, "250 K": 0.678, "300 K": 0.743, "400 K": 0.829, "500 K": 0.879, "600 K": 0.91}}, "dielectric_response": {"method": "Perturbation theory in r²SCAN+rVV10 by our DFT code, on a shifted 2×2×2 mesh, with the ions' part from the harmonic modes at Γ. One soft mode can dominate that part in a cell.", "known_error": "These weren't themselves checked against measurements. In 356 oxide cells both constants were a median 2% above those of a method in VASP, whose static constant erred by about 25% against measured oxides. That one was 1.6 to 1.8 times too high for five of nine films with much La or Zr, and only 0.4 to 0.6 of the four highest measured constants, those of Nb₂O₅, SrTa₂O₆, LaLuO₃ and a bismuth borate.", "electronic_dielectric_constant": 4.77, "static_dielectric_constant": 17.4, "mean_born_charges_e": {"Al": 2.87, "Hf": 4.66, "N": -2.83, "O": -2.39, "Si": 3.34}}, "run_times": ["r²SCAN+rVV10 relaxation, perturbation theory with a field and Allen–Feldman sums in our DFT code (98 atoms): 575 s on 16 vCPUs (AMD EPYC)."]}